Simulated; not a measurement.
{"formula": "HfTi3N4", "space_group": "Cmmm", "property": "Raman spectrum", "method": {"name": "harmonic modes at Γ, from force constants by perturbation theory in r²SCAN", "program": "The DFT code, with our own scripts for the modes and their symmetries", "known_error": "In our tests on 8 metals, half of 23 measured Raman lines were met within 2.1%, but three were 13 to 15% off."}, "notes": ["Only a few kinds of bond are examined in naming a mode's motion, so it may also stretch others.", "The lines' areas aren't calculated.", "The k-points can move a metal's low modes far: in our tests a denser mesh raised one by half in one metal, and made a large imaginary one real in another.", "The values leave out spin–orbit coupling."], "caution": "Some of these results are doubtful; see the notes after them.", "values": {"lines_allowed_by_symmetry": 6, "strongest_line_cm-1": null, "strongest_line_percent_of_area": null, "strongest_line_efficiency_1e-9_per_cm_per_sr": null, "total_efficiency_1e-9_per_cm_per_sr": null, "lines": [{"frequency_cm-1": 479, "symmetry": "B3g", "kinetic_energy_and_motion": "N 100%; stretches Ti–N"}, {"frequency_cm-1": 485, "symmetry": "B1g", "kinetic_energy_and_motion": "N 100%; stretches Ti–N"}, {"frequency_cm-1": 533, "symmetry": "B1g", "kinetic_energy_and_motion": "N 100%; stretches Ti–N"}, {"frequency_cm-1": 576, "symmetry": "B2g", "kinetic_energy_and_motion": "N 100%; stretches Hf–N and Ti–N"}, {"frequency_cm-1": 579, "symmetry": "Ag", "kinetic_energy_and_motion": "N 100%; stretches Hf–N and Ti–N"}, {"frequency_cm-1": 628, "symmetry": "Ag", "kinetic_energy_and_motion": "N 100%; stretches Hf–N and Ti–N"}], "optical_modes_by_where_symmetry_allows_them": {"Raman": "2Ag + 2B1g + B2g + B3g", "infrared": "4B1u + 5B2u + 5B3u", "neither Raman nor infrared": "Au"}}, "structure": {"cell": {"a": 6.098, "b": 8.631, "c": 3.06}, "sites": [["Hf", "2a", 0, 0, 0], ["Ti", "2b", 0.5, 0, 0], ["Ti", "4f", 0.25, 0.25, 0.5], ["N", "4h", 0.2571, 0, 0.5], ["N", "4i", 0, 0.2537, 0]], "relaxed_in": "r²SCAN", "starting_structure": "a calculated one from the Alexandria database"}, "ground_state": {"method": "r²SCAN", "program": "dft", "energy_above_hull_meV_per_atom": 31, "magnetic_order": "none"}, "notes_on_the_results": {"notes": ["In r²SCAN the crystal has no gap, so any laser would be in resonance.", "A separate calculation of its harmonic spectrum, by frozen waves, found no imaginary mode at its own wavevectors."]}, "run_times": {"this_property": ["r²SCAN DFPT Γ-point phonons with their ground state (8 atoms, 1,024 k-points): 8.3 min on 16 vCPUs (AMD EPYC)."]}}